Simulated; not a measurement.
{"formula": "TiAl3", "space_group": "I4/mmm", "property": "dilute substitutional solute", "of": {"solute": "Co"}, "method": {"name": "r²SCAN supercell, relaxed in a fixed cell and corrected for its strain", "program": "dft", "known_error": "In pure non-magnetic metals, plain r²SCAN missed 22 measured heats of solution by 0.13 eV on average and up to 0.5, 32 changes of volume by 0.6 Å³ and up to 3.8, with transition metals' the worst, and 18 bindings with a vacancy by 0.07 eV and up to 0.2, and all three heats at saturation were 0.3 to 0.7 eV too high; no compound was checked."}, "notes": ["One atom of Co took the place of one of Ti or Al in a supercell of 64 atoms that repeats every 10.8 Å, and the atoms were relaxed in the fixed cell. Each of three unlike sites was calculated.", "No site between the atoms was calculated. Each relaxation kept its starting symmetry, so a lower form with less would have been missed. Zero-point motion and the entropy of vibrations are left out.", "An element's sites are numbered in the order in which the structure lists them."], "caution": "Some of these results are doubtful; see the notes after them.", "structure": {"cell": {"a": 3.824, "c": 8.562}, "sites": [["Ti", "2a", 0, 0, 0], ["Al", "2b", 0, 0, 0.5], ["Al", "4d", 0, 0.5, 0.25]], "relaxed_in": "r²SCAN", "starting_structure": "a calculated one from the Materials Project"}, "values": {"replaces": "Ti", "heat_of_solution_from_its_element_eV": -0.23, "chemical_potential_of_the_replaced_atom_for_that_heat_from_its_element_eV": -1.72, "heat_of_solution_at_saturation_eV": 1.24, "change_of_volume_Å3_per_solute_atom": -7.2, "solute_moment_μB": 1.3}, "ground_state": {"method": "r²SCAN", "program": "dft", "energy_above_hull_meV_per_atom": 9, "magnetic_order": "none"}, "notes_on_the_results": {"notes": ["Its heat of solution on Ti is −0.23 eV, counted from ferromagnetic fcc Co (space group Fm-3m, lower in r²SCAN than its usual form), so dissolving it gives off heat. That is for the growth of the host that favours the solute most, with a chemical potential, counted from the element at 0 K, of −1.72 eV for Ti, in equilibrium with elemental Al. It would be 0.67 eV on Al2 and 0.90 eV on Al1, in the growth that favours each. So those differences aren't site preferences. In a growth in which the host is poorest in Ti, the Co prefers the site of Ti to that of Al2 by 1.21 eV. In a growth in which the host is poorest in Al, the Co prefers the site of Al2 to that of Ti by 0.04 eV. At saturation the heat on Ti is 1.24 eV, with chemical potentials, counted from the elements at 0 K, of −1.24 eV for Co and −1.50 eV for Ti, in equilibrium with solid CoAl₃ (structure by analogy). That heat depends on how stable solid CoAl₃ really is, for which only a predicted structure was used. The higher that is, the less dissolves. r²SCAN puts the magnetic metal Co too low in energy beside many of its compounds, so a heat that is counted from it may be some tenths of an eV too high, above all where the solute loses its moment.", "Relaxing moves the nearest atoms: 12 Al by 0.02 Å inwards on average. By the cell's stress and the host's bulk modulus, each atom of Co would shrink the crystal by 7.2 Å³, or 46% of a mean atom's volume. For the fixed cell's strain, 0.01 eV has been taken off its energy there. The Co has a moment of 1.32 μB. A real solute's may fluctuate or be screened, which this calculation can't show, and its size and heat depend on it. The cell has a net moment of 1.40 μB, along the solute's.", "The remaining notes are on the crystal's structure and ground state.", "The crystal lies 9 meV per atom above another structure of this formula, in space group I4/mmm too but with its atoms arranged differently."]}, "run_times": {"this_property": ["Choice of a supercell: 3 s on 16 vCPUs (AMD EPYC).", "r²SCAN single point, 3 runs (4 atoms, 2,304 k-points): 6 to 8 s each on 4 vCPUs, summing to 21 s.", "r²SCAN single point, 6 runs (64 atoms, spin-polarised): from 25 s (16 k-points) to 3.7 min (144 k-points) on 16 vCPUs, summing to 7.6 min.", "r²SCAN relaxation in a fixed cell, 9 runs (64 atoms, 16 k-points): from 14 s (4 steps) to 45 s (spin-polarised, 4 steps) on 16 vCPUs (AMD EPYC), summing to 4.0 min.", "Together these used 3.1 vCPU-hours.", "Its runs, timed or not, include those on the perfect crystal, but not any shared ones behind its elements' energies and its competing phases."]}}